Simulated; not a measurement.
{"film": "amorphous Y₂O₃", "guest": "Rh", "method": "Plane-wave PAW DFT in our DFT code, at Γ, in fixed periodic cells with one added atom of the guest. Many starts were proposed by a learned potential, and r²SCAN found every structure here, with a cutoff of 330 eV, coarse grids and a held total spin. Energies are single points at those structures, with a free spin and the program's search for lower electronic states, in r²SCAN, r²SCAN+rVV10 and PBEsol at 570 eV, and in HSE06 and DD-PBE0 at 510 eV. (The cutoffs are smooth, and the program's warnings quote their upper ends, 10% higher.) Another method may prefer another site, spin or path than r²SCAN's. DD-PBE0 is PBE0 with 1/ε∞ of exact exchange, here 0.26. A full shell with a wide gap was tested for a magnetic state only in r²SCAN. There is no spin–orbit coupling, and no thermal or zero-point term. A cell's highest filled and lowest empty Kohn–Sham levels are given where they lie at the guest, shifted for its images, which can put them outside the gap.", "cells": "The film is modelled by 6 periodic cells, with no surface, which were chosen from 12 for a low energy and a wide gap. First the learned potential PET-MAD-S 1.6 quenched them from the melt at a median rate of about 600 K/ps, with springs to keep hot anions from pairing. r²SCAN, in an earlier build of our DFT code, then aged each by keeping whichever of over 100 local disturbances lowered it, and r²SCAN+rVV10 relaxed it to zero stress. This record uses 1 of them. Cell 1 is left out, as its film partly crystallised during the searches.", "check_against_measurements": "We found no measured energy of solution or charge level to check these against. Ten ions' bonds in silica, two silicate glasses and As₂Se₃ were a mean of 3.7% from those in X-ray absorption, and mostly too long, which missed our mark of 3%. The measured ions have compensating charges nearby, which these lack, and six are in a glass of another composition.", "known_errors": "Cells scatter by a median 0.14 eV, and in 10 trials another seed's first search moved the stablest energy by a mean of 0.15 eV (each about 6% of a typical one), and at worst by 0.65 eV. In cells four times as large, 9 energies at charge +1 moved by a mean of 0.02 eV (about 1%), 16 at +2 by 0.10 eV (2%), and 10 at higher charges by 0.25 eV (5%), and at worst by 0.53 eV. About a tenth of charged sites have a potential that is centred away from the guest, and can be further off. VASP's r²SCAN, at the same structures, differed from 21 energies of solution by a mean of 0.04 eV (1.5%). A search twice as hard found a site over 0.1 eV lower for 16 of 81 charges, and ended that much higher for 3. Real films have rarer and deeper sites, and other defects, than a few small cells do, and their density may differ.", "film_alone": {"atoms_in_a_cell": {"O": 63, "Y": 42}, "density_g_per_cm3": 5.19, "r²SCAN_permittivity_at_Γ_as_a_median_of_three_cells": {"static": 17.87, "optical": 3.85}, "gap_at_Γ_eV": {"r²SCAN": 4.22, "r²SCAN+rVV10": 4.15, "PBEsol": 3.64, "HSE06": 5.21, "DD-PBE0": 6.03}}, "definitions": "An energy of solution is that of moving one atom from its own crystal (fcc Rh, relaxed in each semilocal method on a dense mesh), or from the vacuum, to the lowest site found in a cell. Any electrons go to or from the middle of that method's gap. A real contact sets another Fermi level, and each eV higher adds the charge × 1 eV, so a negative energy needn't mean that the metal dissolves. A charge is the whole cell's, and needn't be the guest's oxidation state. Its images are corrected by Kumagai and Oba's scheme. Charges from −1 to +3 were tried. A learned potential relaxed over 100 starts in a cell, in its voids and its bonds, and at each charge r²SCAN relaxed the lowest few and some others. In cell 1 r²SCAN also started from low sites found there for Al, Co and Ag. In cell 2 r²SCAN also started from low sites found there for Ni and Ru. The guest replaces no atom, so a slow reaction with the film could end lower. A charge has values only if r²SCAN leaves no loose electron, hole or spin in the film in at least half of the cells, though the film's own bonds may take up or give a pair of electrons. A level under 0 or over the gap lies in a band. Two of the film's atoms count as bonded up to 0.33 Å over their covalent radii's sum, unless both are Si, Ge, B or P and they share two or more N, O or C neighbours. A bond is listed as broken or made only if their distance also changes by over 0.5 Å, and a metal's contacts with metals, Si or Ge aren't listed.", "stablest_charge_at_mid-gap": {"r²SCAN": "+1", "r²SCAN+rVV10": "+1", "PBEsol": "+1", "HSE06": "+1", "DD-PBE0": "+1"}, "its_mean_energy_of_solution_eV": {"from_its_crystal": {"r²SCAN": 1.11, "r²SCAN+rVV10": 1.01, "PBEsol": 1.06}, "from_the_free_atom": {"r²SCAN": -4.29, "r²SCAN+rVV10": -4.78, "PBEsol": -5.62, "HSE06": -3.93, "DD-PBE0": -3.95}}, "references'_moments_μB": {"the_free_atom": 3.0}, "mean_charge_levels_over_the_valence_edge_eV": {"r²SCAN": {"+3/+2": 1.05, "+2/+1": 1.5, "+1/−1": 2.84}, "r²SCAN+rVV10": {"+3/+2": 1.07, "+2/+1": 1.49, "+1/−1": 2.82}, "PBEsol": {"+3/+2": 0.87, "+2/+1": 1.19, "+1/−1": 2.57}, "HSE06": {"+3/+2": 1.61, "+2/+1": 2.23, "+1/−1": 3.68}, "DD-PBE0": {"+3/+2": 2.04, "+2/+1": 2.67, "+1/−1": 4.14}}, "methods_agree_on": {"the_stablest_charge": true, "the_sign_from_its_crystal": true, "the_sign_from_the_free_atom": true}, "by_charge": {"−1": {"mean_from_its_crystal_eV": {"r²SCAN": 2.57, "r²SCAN+rVV10": 2.5, "PBEsol": 2.57}, "mean_from_the_free_atom_eV": {"r²SCAN": -2.84, "r²SCAN+rVV10": -3.29, "PBEsol": -4.11, "HSE06": -1.77, "DD-PBE0": -1.7}, "r²SCAN_lowest_sites": {"cell 2": {"from_its_crystal_eV": 2.57, "charge_correction_in_that_eV": 0.12, "film's_bonds_changed": {"broken": {"Y–O": 6}, "made": {"Y–O": 7}}, "neighbours_Å": "O 2.06, O 2.06, Y 2.61, Y 2.83", "guest's_Bader_charge_e": -0.56, "cell's_moment_μB": 0, "highest_filled_level": {"over_the_film's_valence_edge_eV": 2.4, "share_on_the_guest": 0.73}, "atoms_within_3.6_Å_of_the_guest_xyz": "O 1.15 1.53 -0.76; O -1.27 -1.16 1.13; Y -2.13 1.11 1.02; Y 0.81 -1.77 -2.06; O 2.23 -0.86 1.62; Y 2.95 0.44 -0.08; Y 0.31 -1.46 2.63; Y -2.39 -1.81 -0.64; O -1.56 2.84 -0.36; O 0.23 -0.07 -3.32; O 2.79 -1.63 -0.95; Y 0.81 3.27 0.48; O -0.59 -3.28 -1.01; O 2.03 2.08 2.05"}}}, "0": {"mean_from_its_crystal_eV": {"r²SCAN": 2.02, "r²SCAN+rVV10": 1.93, "PBEsol": 2.24}, "mean_from_the_free_atom_eV": {"r²SCAN": -3.38, "r²SCAN+rVV10": -3.86, "PBEsol": -4.43, "HSE06": -2.65, "DD-PBE0": -2.63}, "r²SCAN_lowest_sites": {"cell 2": {"from_its_crystal_eV": 2.02, "film's_bonds_changed": {"broken": {"Y–O": 9}, "made": {"Y–O": 7}}, "neighbours_Å": "O 2.03, O 2.07, O 2.42, Y 2.77, Y 2.92", "guest's_Bader_charge_e": -0.09, "cell's_moment_μB": 1.0, "guest's_Hirshfeld_moment_μB": 0.75, "highest_filled_level": {"over_the_film's_valence_edge_eV": 1.7, "share_on_the_guest": 0.7}, "lowest_empty_level": {"over_the_film's_valence_edge_eV": 3.02, "share_on_the_guest": 0.66}, "atoms_within_3.6_Å_of_the_guest_xyz": "O 1.07 1.52 -0.83; O -1.37 -1.16 1.03; O 1.80 -0.81 1.39; Y -2.36 1.04 1.01; Y 0.62 -1.85 -2.18; Y 2.90 0.43 -0.29; Y 0.07 -1.56 2.69; O -1.77 2.69 -0.43; O 2.62 -1.64 -1.09; Y -2.58 -1.90 -0.69; Y 0.65 3.24 0.44; O 0.00 -0.13 -3.35; O 1.82 2.04 2.03; O -0.78 -3.31 -1.09"}}}, "+1": {"mean_from_its_crystal_eV": {"r²SCAN": 1.11, "r²SCAN+rVV10": 1.01, "PBEsol": 1.06}, "mean_from_the_free_atom_eV": {"r²SCAN": -4.29, "r²SCAN+rVV10": -4.78, "PBEsol": -5.62, "HSE06": -3.93, "DD-PBE0": -3.95}, "r²SCAN_lowest_sites": {"cell 2": {"from_its_crystal_eV": 1.11, "charge_correction_in_that_eV": 0.06, "film's_bonds_changed": {"broken": {"Y–O": 5}, "made": {"Y–O": 5}}, "neighbours_Å": "O 2.03, O 2.11, O 2.11, O 2.17, Y 2.79", "guest's_Bader_charge_e": 0.37, "cell's_moment_μB": 0, "highest_filled_level": {"over_the_film's_valence_edge_eV": 1.44, "share_on_the_guest": 0.69}, "lowest_empty_level": {"over_the_film's_valence_edge_eV": 3.97, "share_on_the_guest": 0.46}, "atoms_within_3.6_Å_of_the_guest_xyz": "O -1.43 0.18 1.42; O 1.58 -0.12 -1.39; O 1.62 0.47 1.27; O -1.60 -0.78 -1.24; Y 0.24 -1.88 -2.04; Y 0.02 2.02 2.08; Y 2.80 -1.20 0.20; Y -2.35 -1.83 0.68; O 1.43 -2.84 -0.54; Y -2.27 1.06 -2.31; Y 0.94 1.27 -3.04; O 1.14 3.20 0.59; O -0.79 2.61 -2.22; Y 2.91 2.07 -0.21"}}}, "+2": {"mean_from_its_crystal_eV": {"r²SCAN": 1.72, "r²SCAN+rVV10": 1.59, "PBEsol": 1.69}, "mean_from_the_free_atom_eV": {"r²SCAN": -3.68, "r²SCAN+rVV10": -4.19, "PBEsol": -4.99, "HSE06": -3.55, "DD-PBE0": -3.6}, "r²SCAN_lowest_sites": {"cell 2": {"from_its_crystal_eV": 1.72, "charge_correction_in_that_eV": 0.31, "film's_bonds_changed": {"broken": {"Y–O": 5}, "made": {"Y–O": 5}}, "neighbours_Å": "O 1.93, O 2.00, O 2.07, O 2.12", "guest's_Bader_charge_e": 0.79, "cell's_moment_μB": 1.0, "guest's_Hirshfeld_moment_μB": 0.73, "highest_filled_level": {"over_the_film's_valence_edge_eV": 0.6, "share_on_the_guest": 0.61}, "lowest_empty_level": {"over_the_film's_valence_edge_eV": 1.56, "share_on_the_guest": 0.66}, "atoms_within_3.6_Å_of_the_guest_xyz": "O -1.36 0.13 1.36; O 1.45 -0.10 -1.38; O 1.62 0.46 1.21; O -1.52 -0.75 -1.27; Y 0.22 -1.92 -2.15; Y 0.03 2.05 2.04; Y 2.85 -1.21 0.15; Y -2.42 -1.91 0.54; O 1.43 -2.80 -0.62; O 1.15 3.18 0.51; O -0.79 2.53 -2.27; Y -2.30 1.03 -2.42; Y 0.94 1.25 -3.16; O -1.04 -2.86 1.86"}}}, "+3": {"mean_from_its_crystal_eV": {"r²SCAN": 2.79, "r²SCAN+rVV10": 2.6, "PBEsol": 2.64}, "mean_from_the_free_atom_eV": {"r²SCAN": -2.62, "r²SCAN+rVV10": -3.19, "PBEsol": -4.04, "HSE06": -2.55, "DD-PBE0": -2.62}, "r²SCAN_lowest_sites": {"cell 2": {"from_its_crystal_eV": 2.79, "charge_correction_in_that_eV": 0.62, "film's_bonds_changed": {"broken": {"Y–O": 14}, "made": {"Y–O": 12}}, "neighbours_Å": "O 2.06, O 2.07, O 2.07, O 2.08, O 2.12, O 2.12", "guest's_Bader_charge_e": 1.22, "cell's_moment_μB": 0, "highest_filled_level": {"over_the_film's_valence_edge_eV": 0.11, "share_on_the_guest": 0.53}, "lowest_empty_level": {"over_the_film's_valence_edge_eV": 2.77, "share_on_the_guest": 0.53}, "atoms_within_3.6_Å_of_the_guest_xyz": "O -0.99 -0.35 1.78; O -0.58 -1.80 -0.83; O -1.52 0.66 -1.24; O 0.60 1.82 0.82; O 1.27 0.34 -1.66; O 1.64 -0.72 1.14; Y -0.48 -0.63 -2.80; Y 0.54 -2.79 0.81; Y -0.92 2.77 -0.68; Y 2.77 1.18 -0.04; Y 0.92 0.70 2.81"}}}}, "doubts": ["Some of these results are doubtful; see the notes after them."], "notes_on_the_results": {"doubts": ["At charge −1 in cell 2, the film ends 0.11 eV lower in r²SCAN once the guest is taken out again, and that gain isn't counted.", "At charge 0 in cell 2, the film ends 0.11 eV lower in r²SCAN once the guest is taken out again, and that gain isn't counted."]}, "run_times": ["the guest's starting places, by geometry alone: 10 s on 4 vCPUs (Intel Xeon).", "relaxations with a learned potential, and not DFT, 10 runs (106 atoms): 5 to 16 s each on one shared H100.", "relaxations at each charge, in r²SCAN at the searches' cutoff, in our DFT code (106 atoms): 249 s on one H100.", "relaxations at each charge, in r²SCAN at the searches' cutoff, in our DFT code, 6 runs (106 atoms): 1,144 to 1,537 s each on 4 vCPUs (AMD EPYC, AMD EPYC 9755).", "relaxations of the film with the guest taken out, in r²SCAN at the searches' cutoff, in our DFT code, 3 runs (105 atoms): 172 to 361 s each on 4 vCPUs (AMD EPYC 9755).", "single points in r²SCAN, then r²SCAN+rVV10, then PBEsol, with the search for lower states, in our DFT code, 6 runs (105 to 106 atoms): 120 to 578 s each on 8 vCPUs (AMD EPYC, AMD EPYC 9755).", "single points in HSE06, then DD-PBE0, with the search for lower states, in our DFT code (105 atoms): 14 s on one H200.", "single points in r²SCAN, with the search for lower states, in our DFT code (105 atoms): 312 s on 8 vCPUs (Intel Xeon 6975P-C).", "single points in HSE06, then DD-PBE0, with the search for lower states, in our DFT code, 5 runs (106 atoms): 29 to 42 s each on one H100.", "the free atom in r²SCAN, in our DFT code (1 atoms): 34 s on 8 vCPUs (AMD EPYC).", "the free atom in r²SCAN+rVV10, in our DFT code (1 atoms): 91 s on 8 vCPUs (Intel Xeon).", "the free atom in PBEsol, in our DFT code (1 atoms): 21 s on 8 vCPUs (AMD EPYC).", "the free atom in HSE06, in our DFT code (1 atoms): 59 s on 8 vCPUs (Intel Xeon).", "the free atom in DD-PBE0, in our DFT code (1 atoms): 40 s on 8 vCPUs (AMD EPYC).", "the guest's own crystal, relaxed in r²SCAN, in our DFT code (1 atoms): 12 s on 8 vCPUs (AMD EPYC).", "the guest's own crystal, relaxed in r²SCAN+rVV10, in our DFT code (1 atoms): 25 s on 8 vCPUs (Intel Xeon).", "the guest's own crystal, relaxed in PBEsol, in our DFT code (1 atoms): 13 s on 8 vCPUs (AMD EPYC)."]}